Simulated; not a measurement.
{"formula": "PuWB4", "space_group": "Pbam", "property": "orbital make-up of the electronic states", "method": {"name": "r²SCAN, with Löwdin's projections of the states", "program": "our DFT code", "known_error": "In our tests on 61 crystals, our DFT code and VASP agreed within 0.05 eV on a centre and 1 point on a share nine times in ten, but another choice of orbitals often changes a share by 10 to 60% of itself, and typically moves a centre by 0.1 eV, or by 0.3 for an early metal's d and 0.7 for a metal's p."}, "notes": ["Our DFT code projects the states on free atoms' orbitals, made orthogonal by Löwdin's method, and our own script averages over energy, so counts and shares are approximate.", "A shell's centre is the mean energy of the middle 80% of its filled states, over all its element's atoms, and its marks are the means around their 10% and 90% points. Its count includes its share of the bonds, so a formally empty shell has one too.", "Energies are from the Fermi level, and states are counted down to −12 eV, or −17 for Pu 6d, W 5d and B 2p. A shell may have gaps between its marks, so its centre is a mean and needn't be a level. Weight in a distant band can pull a mark far out, and the centre too.", "In reality the 5f states of Pu are much changed by spin–orbit coupling and by correlation, which are left out, so their figures are only a rough guide.", "Densities of states are of both spins, and are converged to about 5%, except beside narrow peaks and in dips. Those at the Fermi level are averaged over about 0.1 eV, so beside a steep edge they take in its tail.", "The rest of the states lies in shells that aren't named, such as most elements' outer s, or in no orbital, as between the atoms. Most metals' empty p shells aren't projected on, so their neighbours' counts and shares take in part of that weight.", "The d shell of Pu is wide enough to take in part of the neighbours' states, so its weight in the filled states and at the Fermi level can be too high.", "These states are calculated without spin–orbit coupling, which would split W 5d.", "The remaining notes are on the crystal's structure and ground state.", "A partly filled 5f shell has several states in r²SCAN, and a calculation can end in one that is up to 0.1 eV per atom above the lowest, with another gap and another ranking of the magnetic orders. In our tests, r²SCAN's volumes for metals with moments on plutonium ran from 6% too small to 10% too large.", "The ground state's moments on plutonium are the spins alone, without the orbital moments that spin–orbit coupling brings. The real moments on plutonium, and their order, may be quite different, and in many such metals they vanish.", "DFT can miss strong correlation in the 5f bands of plutonium, so the real states at the Fermi level may be quite different.", "r²SCAN can give a metal moments that are too large, or that the real one lacks, and can choose the wrong order."], "values": {"filled_shells": {"Pu 6d": {"electrons_per_atom": 2.4, "centre_eV": -4.46, "lower_mark_eV": -10.4, "upper_mark_eV": -1.1}, "Pu 5f": {"electrons_per_atom": 5.2, "centre_eV": -1.22, "lower_mark_eV": -2.8, "upper_mark_eV": -0.3}, "W 5d": {"electrons_per_atom": 4.6, "centre_eV": -3.46, "lower_mark_eV": -8.2, "upper_mark_eV": -0.8}, "B 2p": {"electrons_per_atom": 2.4, "centre_eV": -4.48, "lower_mark_eV": -9.2, "upper_mark_eV": -1.8}}, "states_at_the_fermi_level_per_eV_per_atom": 0.39, "mean_states_per_eV_per_atom_in_ranges_from_the_fermi_level": {"−1.5 to 0 eV": 0.63, "−0.3 to 0 eV": 0.39, "0 to 0.3 eV": 0.46, "0 to 1.5 eV": 0.47}, "shares_at_the_fermi_level_percent": {"Pu 5f": 78, "W 5d": 9, "B 2p": 8, "Pu 6d": 4, "the rest": 1}, "states_at_the_fermi_level_per_eV_per_atom_of_its_element": {"Pu 6d": 0.098, "Pu 5f": 1.82, "W 5d": 0.21, "B 2p": 0.046}}, "structure": {"cell": {"a": 6.051, "b": 11.676, "c": 3.637}, "sites": [["Pu", "4g", 0.1223, 0.1507, 0], ["W", "4g", 0.132, 0.4151, 0], ["B", "4h", 0.025, 0.6922, 0.5], ["B", "4h", 0.1141, 0.5473, 0.5], ["B", "4h", 0.1344, 0.9686, 0.5], ["B", "4h", 0.2133, 0.8137, 0.5]], "relaxed_in": "r²SCAN", "starting_structure": "a calculated one from the Materials Project"}, "ground_state": {"method": "r²SCAN", "program": "our DFT code", "energy_above_hull_meV_per_atom": 0, "magnetic_order": "antiferromagnetic"}, "notes_on_the_results": {"notes": ["Within 1.5 eV of the Fermi level the density of states, per eV and atom and averaged over about 0.1 eV, is highest (1.15) at −1.05 eV. It stays above half of that from −1.63 to −0.83 eV, which reaches beyond those 1.5 eV. Within 1.5 eV of the Fermi level it is lowest (0.31) at −0.40 eV."]}, "run_times": {"this_property": ["Our DFT code, r²SCAN single point with density of states (24 atoms, 180 k-points, 1,188-point k-mesh for the density of states, spin-polarised): 7.2 min on 16 vCPUs (AMD EPYC)."]}}